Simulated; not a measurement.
{"formula": "Rb4SrNp3O12", "space_group": "Im-3m", "property": "band gap", "method": {"name": "HSE06, without phonons or spin–orbit coupling", "program": "dft", "known_error": "We have no test on such magnets, and in our tests on four magnetic dioxides of actinides HSE06 missed the measured gap by 0.3 eV on average."}, "notes": ["Spin–orbit coupling, which is left out, splits a partly filled f shell, and may change this gap markedly.", "The remaining notes are on the crystal's structure and ground state.", "A partly filled 5f shell has several states in r²SCAN, and a calculation can end in one that is up to 0.1 eV per atom above the lowest, with another gap and another ranking of the magnetic orders.", "The ground state's moments on neptunium are the spins alone, without the orbital moments that spin–orbit coupling brings. The real moments on neptunium, and their order, may be quite different, or they may vanish.", "r²SCAN puts the filled 5f levels of neptunium too high and the empty ones too low, so the real gap may be much wider than r²SCAN's, as it was by 1.5 to 2 eV in our tests of three dioxides.", "r²SCAN can choose the wrong magnetic order, or give one to a crystal that really has none."], "caution": "The crystal's structure or ground state is in some doubt; see the notes after the results.", "values": {"band_gap_eV": 3.54, "gap_type": null, "least_direct_gap_eV": null, "band_gap_with_spin_orbit_eV": null}, "structure": {"cell": {"a": 8.711}, "sites": [["Rb", "8c", 0.25, 0.25, 0.25], ["Sr", "2a", 0, 0, 0], ["Np", "6b", 0, 0.5, 0.5], ["O", "12d", 0.25, 0, 0.5], ["O", "12e", 0.2811, 0, 0]], "relaxed_in": "r²SCAN", "starting_structure": "a calculated one from the Alexandria database"}, "ground_state": {"method": "r²SCAN", "program": "dft", "energy_above_hull_meV_per_atom": 0, "band_gap_eV": 1.72, "band_gap_with_spin_orbit_eV": 1.19, "magnetic_order": "antiferromagnetic"}, "notes_on_the_results": {"notes": ["Whether the gap is direct is left open, since the calculated cell, of 40 atoms, is nearly 8 copies of a smaller one, whose bands it folds together.", "HSE06 with spin–orbit coupling isn't set up here for magnets. The change that the coupling makes in r²SCAN would leave a gap of 3.01 eV, but what it does to this partly filled shell there needn't hold in HSE06.", "The remaining notes are on the crystal's structure and ground state.", "The ground state's band edges weren't searched for again with spin–orbit coupling, so its gap with that may be too wide."]}, "run_times": {"this_property": ["HSE06 single point with band energies, 2 runs (40 atoms, 3×3×3 k-mesh, bands at 3 k-points, spin-polarised): 4.4 to 7.2 min each on 32 vCPUs.", "PBEsol+U single point, 2 runs (40 atoms, 4 k-points, spin-polarised): 23 to 33 s each on 4 vCPUs (Intel Xeon).", "PBEsol+U search for the lowest filling of the orbitals (40 atoms, 4 k-points, spin-polarised, light settings): 33 s on 4 vCPUs (Intel Xeon).", "Together these used 6.3 vCPU-hours."]}}